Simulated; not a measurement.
{"material": "amorphous SiO₂/largely crystalline HfO₂ with an oxide layer of 75% B and 25% Tm", "family": "dipole layers between amorphous silica and largely crystalline hafnia", "design": {"dopant": "Tm", "codopant": "B", "share": 75}, "added_cations_1e14_per_cm2": {"B": 5.44, "Tm": 1.81}, "method": "Learned potentials made this structure. NEP89 quenched the two films, and PET-MAD relaxed them, and then, with every mass set to 25 u, melted the middle of the stack at 5000 K, held it at 3200 K for 4.5 ps, cooled it to 1400 K in 9 ps and then to 100 K, and relaxed it. r²SCAN in our DFT code at 500 eV (PAW, Γ point, dipole correction) then relaxed it for up to 12 steps, towards 0.12 eV/Å. Atoms tagged 0 stayed where the potentials put them, and those tagged 2 moved as one body. The undoped stacks' and crystalline oxides' values were calculated beforehand in our DFT code, with the same PAW files. A threshold shift is the vacuum step of a blank, which is the same stack with a layer of HfO₂, less this stack's. The learned potential is poor for open 4f shells, so it melted Lu in place of Tm, and only the DFT relaxation tells the two apart. There Tm is trivalent, with its 4f electrons held in the core, so their levels are left out of the gap.", "check_against_measurements": "This method missed its check: for six elements, differences between mean shifts were 0.32 V off, where 0.25 was allowed and predicting no change gives 0.44. That supports a large change's direction, and not its size. The other quantities are unchecked. No measured shift was compared for B. No measured shift was compared for Tm.", "limits": "There is no silicon channel, gate metal or fixed charge, and the layer was put at the interface by hand. The potentials have no explicit long-range electrostatics. PET-MAD's energies favour large dipoles more than r²SCAN's do, so it probably exaggerates differences between layers. The slab's free faces can set its gap. The melt's height is fixed by an assumed volume for each oxide, which the added thickness mostly repeats.", "note": "This is one small glass. Its step scatters from glass to glass by 0.6 to 1.2 V, depending on the layer, so only the mean of many is a prediction. A state's shares are as our DFT code divides it among the atoms, and another division would give other shares.", "caution": "Some of these results are doubtful; see the notes after them.", "zero_of_the_shifts": "The blank only adds HfO₂ to HfO₂, which should shift nothing, yet its vacuum step lies 0.26 ± 0.05 V from that of the stack with no layer, for an unknown cause. So the zero of these shifts is unsure by about that much, and those from the blank were mostly more negative than the measured ones. This layer's mean shift is negative from the blank and positive from the stack with no layer, so the calculation doesn't show which way it moves a threshold.", "threshold_shift_of_all_cells_V": {"mean": -0.228, "standard_error": 0.086, "cells": 127, "mean_from_the_stack_with_no_layer": 0.036}, "r2SCAN": {"vacuum_step_hafnia_less_silica_eV": -2.711, "slab_gap_eV": 3.813, "highest_filled_state_shares": {"O": 0.94, "Si": 0.04, "Hf": 0.0, "Tm": 0.02, "B": 0.0}, "lowest_empty_state_shares": {"O": 0.4, "Si": 0.0, "Hf": 0.6, "Tm": 0.0, "B": 0.0}, "threshold_shift_V": 0.934, "largest_force_left_eV_per_angstrom": 0.067, "dopants": {"B": {"effective_coordination_number": 3.27, "oxygen_bond_angstrom": 1.408, "share_of_its_oxygens_on_Si": 0.24, "share_of_its_oxygens_on_Hf": 0.59}, "Tm": {"effective_coordination_number": 4.19, "oxygen_bond_angstrom": 2.16, "share_of_its_oxygens_on_Si": 0.5, "share_of_its_oxygens_on_Hf": 0.2}}, "Si_O_Si_bridges": 42, "oxygens_on_one_Si": 12, "O_O_bonds": 0}, "structure_from_the_learned_potentials": {"cell_angstrom": [10.5, 10.5, 29.0], "elements": "O O Si O Si Si Si O O O O Si O O O O O O O Si O Si O Si O Si Si O O Si O Si O O O O O Si O O Si O Si Si O O Si O O O O Si Si O O O Si O Si O O O O O O O O Si O Si Si O O O O O Hf O O Hf Hf Hf O O Hf O O O O O Hf O O Hf Hf Hf Hf O O O O O Hf O Hf O O O Hf O O O O O O O Hf Hf Hf Hf Hf O Hf Hf O O O O O O Hf O O Hf O O O Hf O O Hf O O O O O Tm O O O Tm B B O O O O O O B B B O B", "tags": "10101110010010010110101010010010010000111011101000000100111001110110001011212111111121122221121212111121122121122222111111212111111121111221111111111111111111111111", "positions_angstrom": [[3.683, 1.515, 9.984], [4.858, 1.587, 7.557], [5.032, 6.95, 9.376], [4.294, 5.002, 6.635], [0.936, 3.825, 11.653], [3.524, 2.316, 11.397], [4.94, 7.51, 13.536], [9.667, 4.363, 6.04], [8.791, 8.791, 8.183], [1.921, 2.516, 11.624], [9.619, 6.216, 7.703], [8.195, 3.984, 6.661], [4.21, 6.13, 10.46], [8.882, 0.385, 5.089], [7.023, 5.058, 6.304], [10.356, 3.763, 10.416], [2.601, 3.229, 5.824], [4.287, 1.4, 12.473], [8.06, 2.442, 10.606], [2.325, 1.642, 5.925], [10.121, 8.344, 16.653], [7.65, 1.052, 5.934], [6.968, 1.339, 13.316], [9.894, 7.629, 8.44], [5.426, 8.534, 12.384], [5.708, 5.776, 6.892], [1.197, 8.036, 6.164], [9.784, 6.283, 12.376], [0.794, 8.129, 7.761], [0.125, 5.529, 6.609], [5.86, 8.231, 9.878], [8.999, 10.402, 8.189], [2.305, 1.253, 7.528], [0.662, 10.208, 15.058], [0.942, 1.291, 5.182], [7.701, 0.554, 7.486], [5.988, 5.991, 8.48], [3.509, 1.893, 8.434], [7.124, 10.258, 11.038], [0.605, 0.642, 19.043], [3.621, 5.301, 11.687], [0.524, 9.231, 5.311], [6.591, 8.738, 11.226], [5.429, 1.291, 13.618], [0.193, 3.85, 13.132], [8.339, 3.732, 8.257], [0.966, 8.76, 15.834], [3.242, 3.494, 8.444], [4.696, 9.592, 7.0], [5.389, 7.23, 6.231], [7.774, 2.646, 5.882], [4.857, 0.524, 6.299], [4.173, 8.086, 6.908], [8.238, 5.218, 10.461], [3.883, 7.493, 8.402], [3.593, 0.827, 5.316], [8.743, 3.762, 9.901], [5.156, 2.561, 14.685], [8.917, 6.587, 11.09], [1.544, 5.079, 7.269], [6.196, 0.616, 5.401], [9.298, 0.668, 12.319], [4.208, 3.79, 11.568], [9.905, 7.305, 10.008], [0.556, 6.672, 5.543], [9.26, 0.398, 9.682], [1.986, 5.123, 11.663], [10.387, 0.167, 5.668], [2.803, 8.039, 6.048], [2.924, 4.26, 7.039], [8.409, 0.846, 11.007], [10.269, 0.291, 7.279], [1.987, 3.822, 14.666], [8.556, 0.977, 21.072], [6.061, 4.456, 22.088], [7.502, 2.823, 19.457], [1.786, 6.202, 23.065], [5.726, 6.132, 17.802], [3.247, 0.924, 19.26], [1.862, 6.354, 19.114], [4.33, 6.689, 16.477], [4.044, 9.865, 15.892], [5.092, 10.432, 14.404], [8.519, 7.956, 21.001], [9.472, 0.954, 22.842], [5.049, 2.669, 20.397], [2.377, 2.838, 17.38], [6.06, 0.955, 22.095], [8.258, 2.703, 23.189], [3.116, 7.954, 23.026], [6.949, 6.208, 21.47], [3.22, 7.964, 19.327], [4.209, 6.161, 12.954], [1.787, 9.699, 23.068], [4.084, 7.896, 21.211], [6.95, 2.705, 21.47], [1.762, 2.477, 19.159], [8.256, 6.198, 23.185], [10.286, 5.849, 18.856], [8.67, 7.246, 14.966], [0.66, 8.156, 19.348], [5.378, 3.251, 17.248], [9.473, 4.454, 22.83], [2.187, 9.214, 16.898], [5.863, 1.805, 18.487], [3.112, 0.952, 23.016], [0.035, 2.696, 22.126], [7.542, 6.078, 19.348], [6.95, 9.706, 21.473], [8.516, 4.498, 21.061], [2.542, 6.256, 21.198], [8.255, 9.7, 23.195], [0.034, 6.201, 22.129], [0.034, 9.7, 22.138], [6.059, 7.956, 22.096], [0.747, 4.449, 23.902], [3.924, 4.456, 21.122], [4.042, 0.916, 21.237], [6.912, 9.564, 17.596], [8.867, 4.408, 18.97], [6.46, 3.851, 15.661], [8.267, 2.738, 15.221], [9.472, 7.954, 22.838], [9.201, 7.737, 18.989], [3.114, 4.456, 23.014], [5.009, 6.131, 20.637], [6.734, 0.185, 19.542], [2.459, 9.768, 21.155], [1.216, 7.581, 14.803], [6.462, 8.108, 19.128], [3.421, 3.182, 15.787], [4.917, 9.673, 20.889], [0.746, 0.954, 23.912], [8.963, 1.094, 19.066], [8.141, 9.549, 15.784], [5.159, 0.418, 17.214], [2.573, 4.438, 19.52], [1.786, 2.701, 23.063], [0.745, 7.948, 23.91], [8.858, 9.65, 18.689], [2.021, 9.664, 19.108], [5.228, 8.519, 16.825], [10.195, 2.931, 18.979], [2.564, 2.6, 21.194], [7.758, 7.654, 11.532], [10.252, 4.105, 15.468], [10.439, 6.045, 14.232], [8.011, 7.7, 17.243], [2.655, 1.097, 15.303], [2.626, 6.258, 17.312], [8.734, 0.776, 14.295], [6.497, 6.818, 18.66], [9.028, 3.66, 15.88], [7.646, 1.191, 17.498], [3.927, 8.007, 14.736], [7.46, 5.25, 14.603], [8.334, 4.23, 16.971], [0.441, 1.922, 14.626], [4.629, 4.94, 15.53], [8.734, 8.27, 16.104], [0.664, 3.35, 14.426], [7.464, 6.597, 14.645], [6.287, 7.254, 14.45], [1.326, 0.93, 15.002]]}, "structure_after_r2SCAN": {"cell_angstrom": [10.5, 10.5, 29.0], "elements": "O O Si O Si Si Si O O O O Si O O O O O O O Si O Si O Si O Si Si O O Si O Si O O O O O Si O O Si O Si Si O O Si O O O O Si Si O O O Si O Si O O O O O O O O Si O Si Si O O O O O Hf O O Hf Hf Hf O O Hf O O O O O Hf O O Hf Hf Hf Hf O O O O O Hf O Hf O O O Hf O O O O O O O Hf Hf Hf Hf Hf O Hf Hf O O O O O O Hf O O Hf O O O Hf O O Hf O O O O O Tm O O O Tm B B O O O O O O B B B O B", "tags": "10101110010010010110101010010010010000111011101000000100111001110110001011212111111121122221121212111121122121122222111111212111111121111221111111111111111111111111", "positions_angstrom": [[3.639, 1.48, 9.974], [4.858, 1.587, 7.557], [4.996, 6.899, 9.377], [4.294, 5.002, 6.635], [0.862, 3.766, 11.638], [3.43, 2.235, 11.392], [4.848, 7.431, 13.514], [9.667, 4.363, 6.04], [8.791, 8.791, 8.183], [1.831, 2.45, 11.616], [9.619, 6.216, 7.703], [8.195, 3.984, 6.661], [4.156, 6.012, 10.402], [8.882, 0.385, 5.089], [7.023, 5.058, 6.304], [10.296, 3.734, 10.405], [2.601, 3.229, 5.824], [4.138, 1.261, 12.452], [7.991, 2.428, 10.599], [2.325, 1.642, 5.925], [9.912, 8.177, 16.631], [7.65, 1.052, 5.934], [6.804, 1.153, 13.331], [9.894, 7.629, 8.44], [5.402, 8.484, 12.422], [5.708, 5.776, 6.892], [1.197, 8.036, 6.164], [9.734, 6.252, 12.357], [0.794, 8.129, 7.761], [0.125, 5.529, 6.609], [5.798, 8.173, 9.926], [8.999, 10.402, 8.189], [2.305, 1.253, 7.528], [0.386, 10.133, 15.094], [0.942, 1.291, 5.182], [7.701, 0.554, 7.486], [5.988, 5.991, 8.48], [3.509, 1.893, 8.434], [7.073, 10.221, 11.015], [0.361, 0.437, 19.006], [3.563, 5.216, 11.647], [0.524, 9.231, 5.311], [6.548, 8.703, 11.24], [5.262, 1.128, 13.601], [0.086, 3.781, 13.105], [8.339, 3.732, 8.257], [0.729, 8.671, 15.82], [3.242, 3.494, 8.444], [4.696, 9.592, 7.0], [5.389, 7.23, 6.231], [7.774, 2.646, 5.882], [4.857, 0.524, 6.299], [4.173, 8.086, 6.908], [8.188, 5.207, 10.457], [3.883, 7.493, 8.402], [3.593, 0.827, 5.316], [8.688, 3.747, 9.894], [4.976, 2.406, 14.648], [8.875, 6.575, 11.069], [1.544, 5.079, 7.269], [6.196, 0.616, 5.401], [9.204, 0.655, 12.316], [4.137, 3.694, 11.598], [9.876, 7.3, 10.011], [0.556, 6.672, 5.543], [9.236, 0.395, 9.688], [1.925, 5.052, 11.654], [10.387, 0.167, 5.668], [2.803, 8.039, 6.048], [2.924, 4.26, 7.039], [8.343, 0.83, 10.982], [10.269, 0.291, 7.279], [1.812, 3.729, 14.694], [8.308, 0.766, 21.026], [5.812, 4.241, 22.034], [7.28, 2.619, 19.419], [1.537, 5.987, 23.011], [5.476, 5.959, 17.752], [2.994, 0.707, 19.226], [1.619, 6.148, 19.045], [4.105, 6.528, 16.41], [3.814, 9.71, 15.845], [4.886, 10.29, 14.399], [8.277, 7.735, 20.958], [9.222, 0.739, 22.789], [4.806, 2.455, 20.344], [2.207, 2.607, 17.35], [5.81, 0.741, 22.041], [8.008, 2.488, 23.135], [2.867, 7.739, 22.972], [6.7, 5.993, 21.416], [2.97, 7.754, 19.281], [4.153, 6.086, 12.901], [1.537, 9.485, 23.014], [3.83, 7.684, 21.16], [6.7, 2.49, 21.416], [1.531, 2.269, 19.104], [8.006, 5.983, 23.131], [10.054, 5.646, 18.813], [8.513, 7.058, 14.947], [0.419, 7.957, 19.311], [5.216, 3.084, 17.191], [9.224, 4.239, 22.776], [1.947, 9.102, 16.884], [5.637, 1.623, 18.424], [2.863, 0.737, 22.962], [-0.214, 2.481, 22.072], [7.282, 5.848, 19.302], [6.7, 9.491, 21.419], [8.276, 4.292, 21.013], [2.292, 6.036, 21.147], [8.006, 9.485, 23.142], [-0.215, 5.986, 22.075], [-0.216, 9.485, 22.084], [5.81, 7.741, 22.043], [0.497, 4.234, 23.849], [3.669, 4.247, 21.071], [3.796, 0.694, 21.188], [6.675, 9.367, 17.549], [8.641, 4.207, 18.916], [6.274, 3.704, 15.589], [8.099, 2.597, 15.187], [9.222, 7.739, 22.784], [8.963, 7.54, 18.945], [2.865, 4.241, 22.961], [4.76, 5.918, 20.589], [6.484, -0.002, 19.488], [2.216, 9.547, 21.117], [1.072, 7.553, 14.759], [6.262, 7.902, 19.09], [3.246, 3.012, 15.759], [4.674, 9.456, 20.837], [0.497, 0.739, 23.858], [8.735, 0.894, 19.017], [7.923, 9.352, 15.77], [4.922, 0.262, 17.16], [2.333, 4.234, 19.459], [1.536, 2.486, 23.009], [0.496, 7.733, 23.856], [8.616, 9.451, 18.677], [1.772, 9.459, 19.063], [4.97, 8.359, 16.826], [9.974, 2.738, 18.921], [2.317, 2.397, 21.146], [7.728, 7.638, 11.552], [10.061, 3.996, 15.437], [10.369, 5.931, 14.198], [7.796, 7.493, 17.201], [2.446, 0.945, 15.242], [2.39, 6.085, 17.244], [8.6, 0.638, 14.28], [6.262, 6.614, 18.614], [8.838, 3.541, 15.832], [7.433, 0.995, 17.449], [3.772, 7.881, 14.683], [7.264, 5.09, 14.529], [8.131, 4.093, 16.924], [0.262, 1.834, 14.591], [4.427, 4.774, 15.49], [8.524, 8.077, 16.074], [0.497, 3.258, 14.406], [7.302, 6.435, 14.619], [6.131, 7.124, 14.495], [1.11, 0.824, 14.975]]}, "notes_on_the_results": {"known_limit": "Where our DFT code holds a lanthanide's 4f shell in the core, it uses pslibrary's PAW files with an added f projector. That projector was set by agreement with VASP, so a repeat in VASP isn't wholly independent. "}, "run_times": ["melt and quench of 2 cells with the learned potential PET-MAD, 64 runs (164 atoms): 2,099 to 4,952 s each on 4 vCPUs (AMD EPYC, Intel Xeon).", "r²SCAN relaxation in our DFT code, 128 runs (164 atoms): 104 to 811 s each on 16 vCPUs (AMD EPYC, Intel Xeon).", "HSE06 single point in our DFT code, 4 runs (164 atoms): 453 to 1,046 s each on 16 vCPUs (AMD EPYC, Intel Xeon)."]}